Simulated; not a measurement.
{"formula": "CoO2", "space_group": "C2/m", "property": "refractive index and optical absorption", "method": {"name": "r²SCAN+U+rVV10 by independent particles, moved to HSE06's gap, without excitons, local fields, phonons or spin–orbit coupling", "program": "dft", "known_error": "We have no test on magnets, and in our tests on 54 other crystals with direct gaps over 1.2 eV, it missed the refractive index measured below the gap by 3% on average."}, "notes": ["In a magnet one shift for all transitions is crude, and those within an ion's own shell, which colour many such crystals, are missing. Local fields would lower the index and the absorption most for light polarised perpendicular to its layers. In our tests on four layered semiconductors, that index less the one within the layers was 0.2 to 0.6 too high, so a large birefringence may be half the real one, and a small one many times too small or of the wrong sign.", "The onsets share the error of HSE06's gap. In our tests on 44 magnetic insulators of 3d metals, HSE06 missed the measured gap, mostly an edge of absorption, by 0.7 eV on average, and was usually too wide.", "The remaining notes are on the crystal's structure and ground state.", "In our tests on oxides, the gap in r²SCAN with a U missed measured ones by 0.5 eV on average, and was about as often too wide as too narrow.", "r²SCAN+U+rVV10 can choose the wrong magnetic order, or give one to a crystal that really has none."], "caution": "Some of these results are doubtful; see the notes after them.", "values": {"refractive_index_at_long_wavelengths": 2.83, "electronic_permittivity": 8.02, "refractive_index_at_589_nm": 3.17, "refractive_index_at_589_nm_by_polarisation": {"nearly perpendicular to the ab plane": 2.56, "at 3° from a": 3.43, "along b": 3.44}, "birefringence_at_long_wavelengths": 0.695, "birefringence_at_589_nm": 0.879, "abbe_number": null, "onset_of_direct_absorption_at_1_per_μm_eV": 2.84, "onset_above_band_gap_eV": 0.67, "onset_of_direct_absorption_at_10_per_μm_eV": 2.9, "direct_absorption_at_589_nm_per_μm": 0, "efficiency_of_an_ideal_solar_cell_0.5_μm_thick_by_direct_absorption_percent": 4.7}, "structure": {"cell": {"a": 4.895, "b": 2.783, "c": 5.425, "beta": 126.36}, "sites": [["Co", "2a", 0, 0, 0], ["O", "4i", 0.4726, 0, 0.2129]], "relaxed_in": "r²SCAN+U+rVV10 (U = 2.3 eV on Co)", "starting_structure": "a calculated one from the Materials Project"}, "ground_state": {"method": "r²SCAN+U+rVV10", "program": "dft", "energy_above_hull_meV_per_atom": 200, "magnetic_order": "antiferromagnetic"}, "notes_on_the_results": {"notes": ["Every transition is moved up by 0.99 eV, which makes the least direct gap 2.83 eV, as in HSE06. The band gap in HSE06 is 2.16 eV, and without phonons nothing is absorbed between the two.", "The transition across r²SCAN+U+rVV10's least direct gap is weak: its Kane energy 2|p|²/m is 0.02 eV, as a mean over polarisations. The first transition at that point whose mean Kane energy is 1 eV or more lies 2.01 eV higher. But absorption is strong just above that gap, so the transition across the least direct gap doesn't describe the edge.", "The polarisations' onsets lie close together: their spread, from where one reaches 1 per μm to where all do, is 0.02 eV.", "Up to 10 eV, the mean ε₂, smoothed, has peaks of 14 at 4.3 eV and 2.2 at 9.0 eV.", "The mean index rises by 0.3881 from 656 to 486 nm, for an Abbe number of 5.6, which doesn't count, since with phonons the crystal would absorb some of that light across its indirect gap.", "Sunlight (AM1.5G) offers 11.3 mA/cm² above the band gap of 2.16 eV, of which a film 500 nm thick on a mirror, with no reflection at its front, absorbs 2.8 by direct transitions. With only the radiative loss of a perfect absorber with that gap, a film's efficiency would be 4.7%. With so indirect a gap a real film also absorbs with a phonon's help, as silicon does, and could be far more efficient.", "The remaining notes are on the crystal's structure and ground state.", "The crystal's relaxation moved far from the starting structure.", "The crystal's structure is within 0.1 Å of space group R-3m.", "Another structure of this formula, one from our own calculations in space group Pnnm, lies 85 meV per atom below the crystal.", "Another structure of this formula, in space group C2/m, lies 52 meV per atom below the crystal."]}, "run_times": {"this_property": ["HSE06 single point with band energies (6 atoms, 128 k-points, bands at 9 k-points, spin-polarised): 15 s on 16 vCPUs (AMD EPYC).", "r²SCAN+U+rVV10 single point with independent-particle optics, 2 runs (6 atoms, 768 k-points, spin-polarised): 22 s (1 k-point for the optics, 19 empty bands) and 80 s (26 empty bands) on 16 vCPUs (AMD EPYC).", "Together these used 31 vCPU-minutes."]}}